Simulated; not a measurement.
{"formula": "HfNb3Mn8", "space_group": "Cm", "property": "plasma frequency and Fermi velocity", "method": {"name": "r²SCAN", "program": "The DFT code and BoltzTraP2 26.3.1", "known_error": "In our tests on 28 metals, its plasma frequencies missed the measured ones by 13% in the median and were mostly too high, most of all in the magnets Fe and FeSn, at 1.7 and 2.6 times the measured."}, "notes": ["BoltzTraP2 interpolated the bands from 430 irreducible k-points. The sums over the Fermi surface are at 300 K, without spin–orbit coupling. The plasma frequency is Drude's, unscreened. All electrons are taken to have one mean free path λ, which isn't calculated. Correlations that make electrons heavier are left out.", "These are the figures of the magnetic order that is given, and can change much with that order.", "The remaining notes are on the crystal's structure and ground state.", "A non-collinear magnetic order, of which none was calculated, may be lower.", "r²SCAN can give a metal moments that are too large, or that the real one lacks, and can choose the wrong order.", "r²SCAN's large moments on Mn made several metals' volumes over 5% too large in our tests."], "caution": "The crystal's structure or ground state is in some doubt; see the notes after the results.", "values": {"plasma_frequency_eV": 1.62, "rms_fermi_velocity_1e5_m_per_s": 1.39, "resistivity_times_mean_free_path_1e-16_ohm_m2": 28.3, "lowest_plasma_frequency_eV": 1.12, "highest_plasma_frequency_eV": 1.88, "resistivity_times_mean_free_path_along_best_axis_1e-16_ohm_m2": 21.3, "resistivity_times_mean_free_path_along_worst_axis_1e-16_ohm_m2": 57.8}, "structure": {"cell": {"a": 8.659, "b": 5.125, "c": 8.097, "beta": 90.17}, "sites": [["Hf", "2a", 0, 0, 0], ["Nb", "2a", 0.006, 0, 0.3686], ["Nb", "2a", 0.317, 0, 0.8581], ["Nb", "2a", 0.3196, 0, 0.503], ["Mn", "2a", 0.4869, 0, 0.1886], ["Mn", "2a", 0.6578, 0, 0.9329], ["Mn", "2a", 0.6624, 0, 0.4333], ["Mn", "2a", 0.832, 0, 0.6819], ["Mn", "4b", 0.071, 0.2477, 0.6812], ["Mn", "4b", 0.2496, 0.2472, 0.1827]], "relaxed_in": "r²SCAN", "starting_structure": "a calculated one from the Alexandria database"}, "ground_state": {"method": "r²SCAN", "program": "dft", "energy_above_hull_meV_per_atom": 0, "magnetic_order": "antiferromagnetic"}, "notes_on_the_results": {"notes": ["The plasma frequency is 1.88 eV along b, 1.76 along c and 1.12 along a, with a root mean square of 1.62. On their own k-mesh, these sums have 0.77 states per eV and atom at the Fermi level.", "The resistivity times λ is 21.3 × 10⁻¹⁶ Ω m² along b, 24.0 normal to the ab plane and 57.8 along a, with a harmonic mean of 28.3.", "The remaining notes are on the crystal's structure and ground state.", "The crystal's relaxation began in space group P3m1 with 12 atoms in the primitive cell, and didn't keep that symmetry.", "Against the structure on which the magnetic orders were first compared, the lowest one's relaxation strains the crystal by up to 2.2% and shifts atoms by up to 0.14 Å."]}, "run_times": {"this_property": ["r²SCAN single point with band energies, 8 runs (24 atoms, 240 k-points, spin-polarised): from 2.2 min (bands at 70 k-points) to 4.1 min (bands at 160 k-points) on 16 vCPUs (AMD EPYC), summing to 29 min.", "BoltzTraP2, band interpolation and Boltzmann transport, 3 runs (24 atoms, 28 bands): from 7 s (430 irreducible k-points) to 9 s (168 irreducible k-points) on 4 vCPUs, summing to 24 s.", "Together these used 7.8 vCPU-hours."]}}